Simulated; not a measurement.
{"material": "amorphous SiO₂/largely crystalline HfO₂ with an oxide layer of C", "family": "dipole layers between amorphous silica and largely crystalline hafnia", "design": {"dopant": "C", "codopant": null, "share": 50}, "added_cations_1e14_per_cm2": {"C": 7.26}, "method": "Learned potentials made this structure. NEP89 quenched the two films, and PET-MAD relaxed them, and then, with every mass set to 25 u, melted the middle of the stack at 5000 K, held it at 3200 K for 4.5 ps, cooled it to 1400 K in 9 ps and then to 100 K, and relaxed it. r²SCAN at 500 eV (PAW, Γ point, dipole correction) then relaxed it for up to 12 steps, towards 0.12 eV/Å. Atoms tagged 0 stayed where the potentials put them, and those tagged 2 moved as one body. The undoped stacks' and crystalline oxides' values were calculated beforehand in the DFT code, with the same PAW files. A threshold shift is the vacuum step of a blank, which is the same stack with a layer of HfO₂, less this stack's. In trials with C alone, no chain of bonds joined the silica to the hafnia in 12 of 16 cells. The shift of such a cell is that of two separate faces with the oxide between them, and not of a bonded gate stack. About half of the carbon was free CO₂.", "check_against_measurements": "This method missed its check: for six elements, differences between mean shifts were 0.32 V off, where 0.25 was allowed and predicting no change gives 0.44. That supports a large change's direction, and not its size. The other quantities are unchecked. No measured shift was compared for C.", "limits": "There is no silicon channel, gate metal or fixed charge, and the layer was put at the interface by hand. The potentials have no explicit long-range electrostatics. PET-MAD's energies favour large dipoles more than r²SCAN's do, so it probably exaggerates differences between layers. The slab's free faces can set its gap. The melt's height is fixed by an assumed volume for each oxide, which the added thickness mostly repeats.", "note": "This is one small glass. Its step scatters from glass to glass by 0.6 to 1.2 V, depending on the layer, so only the mean of many is a prediction. A state's shares are as the DFT code divides it among the atoms, and another division would give other shares.", "zero_of_the_shifts": "The blank only adds HfO₂ to HfO₂, which should shift nothing, yet its vacuum step lies 0.26 ± 0.05 V from that of the stack with no layer, for an unknown cause. So the zero of these shifts is unsure by about that much, and those from the blank were mostly more negative than the measured ones.", "r2SCAN": {"vacuum_step_hafnia_less_silica_eV": 0.308, "slab_gap_eV": 3.753, "highest_filled_state_shares": {"O": 0.95, "Si": 0.0, "Hf": 0.05, "C": 0.0}, "lowest_empty_state_shares": {"O": 0.67, "Si": 0.31, "Hf": 0.0, "C": 0.01}, "threshold_shift_V": -2.13, "largest_force_left_eV_per_angstrom": 0.204, "dopants": {"C": {"effective_coordination_number": 2.31, "oxygen_bond_angstrom": 1.205, "share_of_its_oxygens_on_Si": 0.11, "share_of_its_oxygens_on_Hf": 0.42}}, "Si_O_Si_bridges": 47, "oxygens_on_one_Si": 2, "O_O_bonds": 0}, "structure_from_the_learned_potentials": {"cell_angstrom": [10.5, 10.5, 30.0], "elements": "O O Si O O O O O O Si Si Si Si O O Si O Si O O O Si Si O O Si O O Si O O O O Si O Si Si O O Si O O O O O O O O Si O O O Si O O O O Si Si Si Si O Si Si O O O O O Si O O Hf O O Hf O Hf Hf O O O Hf Hf O O Hf O Hf O Hf O O O Hf O Hf O O O O O Hf O O O O O O O O O O O O O O O O Hf O O Hf Hf O O O Hf O O Hf Hf O O O Hf O O Hf Hf O Hf Hf Hf C C C C O O C O C O O O C C O O O O O O O O O O", "tags": "110010010100100011101110111010101001111001101001011001010110000100111010212121212121211122222212111112212222111211112111111211222211222212212122111111111111111111111111", "positions_angstrom": [[10.006, 2.854, 12.852], [4.514, 8.422, 9.807], [0.344, 5.976, 6.057], [9.718, 9.804, 5.246], [5.138, 3.017, 10.427], [4.152, 6.838, 7.744], [7.251, 0.693, 5.13], [9.98, 0.688, 14.721], [0.529, 8.757, 7.364], [6.888, 0.114, 11.197], [0.458, 9.596, 8.736], [3.5, 6.407, 6.317], [5.229, 5.796, 11.965], [6.832, 5.11, 6.607], [0.654, 3.058, 7.789], [5.507, 4.121, 6.475], [6.888, 0.017, 9.583], [9.19, 8.538, 11.013], [7.938, 5.826, 8.873], [6.113, 8.684, 7.75], [2.944, 2.18, 8.886], [4.121, 3.33, 9.187], [7.608, 5.766, 10.412], [4.323, 5.068, 5.86], [0.172, 8.418, 11.756], [1.652, 8.249, 11.045], [3.659, 5.454, 11.983], [5.189, 3.599, 7.983], [1.298, 2.026, 8.843], [5.562, 2.706, 5.603], [6.0, 5.956, 10.535], [8.28, 10.356, 7.333], [6.949, 1.71, 11.687], [6.818, 10.139, 8.016], [4.544, 0.043, 5.213], [0.822, 2.843, 11.806], [2.497, 5.275, 10.892], [5.491, 9.934, 11.736], [9.593, 9.096, 9.524], [5.759, 1.071, 5.767], [3.595, 9.379, 7.364], [5.237, 7.398, 12.352], [7.765, 4.165, 10.854], [9.48, 6.137, 6.987], [1.412, 4.316, 11.625], [8.721, 3.647, 7.337], [3.735, 7.748, 5.355], [1.673, 9.191, 9.726], [0.486, 8.895, 5.73], [0.692, 2.205, 10.35], [8.458, 7.038, 11.045], [1.92, 6.02, 6.535], [4.563, 8.34, 8.168], [2.866, 6.622, 17.175], [1.916, 9.595, 5.285], [3.161, 4.608, 9.572], [0.292, 7.362, 5.161], [4.58, 8.609, 11.439], [6.46, 3.27, 11.385], [8.717, 0.44, 5.862], [3.476, 9.358, 5.736], [0.119, 4.393, 5.578], [10.071, 3.192, 6.572], [0.323, 1.905, 13.909], [9.642, 1.796, 5.86], [0.574, 0.648, 8.36], [2.986, 8.69, 11.892], [1.598, 1.803, 12.882], [5.907, 4.373, 12.544], [8.234, 5.179, 7.474], [8.176, 9.674, 11.66], [5.866, 0.78, 7.363], [6.618, 5.959, 23.344], [3.674, 8.455, 14.883], [4.869, 7.073, 23.053], [6.409, 6.913, 19.425], [6.617, 4.586, 24.816], [4.83, 4.288, 20.747], [1.37, 3.296, 24.444], [6.609, 0.428, 21.202], [3.12, 4.587, 24.814], [7.632, 3.555, 18.883], [8.369, 8.546, 24.439], [3.142, 1.714, 19.583], [1.372, 9.801, 22.857], [4.89, 0.432, 19.259], [8.307, 4.459, 20.741], [9.938, 3.188, 20.536], [3.118, 5.959, 23.341], [3.118, 9.836, 24.816], [10.119, 0.713, 23.34], [10.119, 4.589, 24.816], [3.119, 2.146, 24.87], [6.619, 7.396, 24.868], [1.39, 9.545, 20.749], [1.37, 4.55, 22.86], [10.244, 6.988, 19.562], [10.087, 8.428, 20.996], [8.346, 6.054, 19.485], [1.592, 9.409, 14.53], [7.302, 7.665, 17.616], [8.367, 4.551, 22.861], [8.369, 3.295, 24.443], [8.887, 8.677, 18.831], [10.119, 2.147, 24.868], [3.118, 7.395, 24.866], [4.869, 1.824, 23.053], [10.119, 7.398, 24.867], [1.494, 2.885, 19.109], [1.432, 8.155, 19.216], [10.152, 5.648, 21.22], [8.367, 9.8, 22.856], [7.227, 2.091, 17.345], [10.205, 0.479, 21.128], [8.383, 0.815, 19.375], [3.139, 8.412, 21.063], [8.368, 7.075, 23.052], [3.074, 3.156, 21.047], [6.506, 5.711, 21.184], [6.478, 1.763, 19.543], [3.107, 5.688, 21.193], [6.614, 3.157, 21.04], [10.337, 1.631, 19.212], [6.618, 0.71, 23.343], [3.152, 0.441, 21.203], [9.505, 7.176, 17.39], [10.118, 9.839, 24.809], [1.37, 8.546, 24.44], [4.868, 9.797, 22.858], [1.37, 1.827, 23.053], [8.431, 9.757, 20.708], [1.305, 4.246, 20.686], [4.87, 4.548, 22.858], [6.62, 2.146, 24.869], [6.62, 9.837, 24.815], [4.869, 8.543, 24.442], [1.342, 5.665, 19.265], [8.369, 1.826, 23.052], [3.118, 0.71, 23.344], [3.095, 6.975, 19.602], [1.368, 7.076, 23.051], [4.897, 9.538, 20.708], [10.118, 5.961, 23.344], [4.87, 3.294, 24.442], [8.098, 2.842, 17.86], [4.599, 4.805, 15.449], [3.815, 1.224, 16.22], [1.998, 6.069, 16.62], [4.746, 8.15, 19.164], [8.167, 6.855, 14.311], [0.031, 1.138, 15.876], [0.761, 2.225, 15.512], [8.342, 5.805, 14.768], [6.764, 8.465, 20.675], [3.222, 1.414, 17.203], [4.787, 2.92, 19.205], [2.638, 8.932, 14.687], [8.542, 7.849, 17.849], [10.433, 0.651, 16.971], [9.346, 2.846, 17.666], [8.513, 4.743, 15.204], [4.802, 5.653, 19.218], [1.17, 5.536, 16.032], [3.928, 3.949, 15.855], [1.476, 0.388, 19.244], [5.236, 5.683, 15.047], [1.795, 6.689, 10.582], [4.369, 1.015, 15.234]]}, "structure_after_r2SCAN": {"cell_angstrom": [10.5, 10.5, 30.0], "elements": "O O Si O O O O O O Si Si Si Si O O Si O Si O O O Si Si O O Si O O Si O O O O Si O Si Si O O Si O O O O O O O O Si O O O Si O O O O Si Si Si Si O Si Si O O O O O Si O O Hf O O Hf O Hf Hf O O O Hf Hf O O Hf O Hf O Hf O O O Hf O Hf O O O O O Hf O O O O O O O O O O O O O O O O Hf O O Hf Hf O O O Hf O O Hf Hf O O O Hf O O Hf Hf O Hf Hf Hf C C C C O O C O C O O O C C O O O O O O O O O O", "tags": "110010010100100011101110111010101001111001101001011001010110000100111010212121212121211122222212111112212222111211112111111211222211222212212122111111111111111111111111", "positions_angstrom": [[9.892, 2.879, 12.639], [4.501, 8.424, 9.802], [0.344, 5.976, 6.057], [9.718, 9.804, 5.246], [5.109, 3.02, 10.423], [4.152, 6.838, 7.744], [7.251, 0.693, 5.13], [9.997, 0.74, 14.536], [0.529, 8.757, 7.364], [6.885, 0.11, 11.196], [0.458, 9.596, 8.736], [3.5, 6.407, 6.317], [5.187, 5.785, 11.916], [6.832, 5.11, 6.607], [0.654, 3.058, 7.789], [5.507, 4.121, 6.475], [6.885, 0.015, 9.579], [9.191, 8.532, 11.016], [7.952, 5.808, 8.879], [6.113, 8.684, 7.75], [2.971, 2.151, 8.826], [4.113, 3.317, 9.169], [7.592, 5.766, 10.412], [4.323, 5.068, 5.86], [0.18, 8.4, 11.739], [1.662, 8.285, 11.027], [3.618, 5.436, 11.909], [5.189, 3.599, 7.983], [1.326, 2.015, 8.814], [5.562, 2.706, 5.603], [5.981, 5.963, 10.498], [8.28, 10.356, 7.333], [6.917, 1.708, 11.676], [6.818, 10.139, 8.016], [4.544, 0.043, 5.213], [0.786, 2.959, 11.728], [2.466, 5.32, 10.801], [5.496, 9.921, 11.73], [9.6, 9.081, 9.519], [5.759, 1.071, 5.767], [3.595, 9.379, 7.364], [5.193, 7.374, 12.331], [7.729, 4.168, 10.858], [9.48, 6.137, 6.987], [1.275, 4.458, 11.484], [8.721, 3.647, 7.337], [3.735, 7.748, 5.355], [1.679, 9.258, 9.734], [0.486, 8.895, 5.73], [0.781, 2.202, 10.33], [8.442, 7.04, 11.036], [1.92, 6.02, 6.535], [4.563, 8.34, 8.168], [2.466, 7.4, 16.716], [1.916, 9.595, 5.285], [3.126, 4.585, 9.514], [0.292, 7.362, 5.161], [4.569, 8.613, 11.437], [6.43, 3.268, 11.39], [8.717, 0.44, 5.862], [3.476, 9.358, 5.736], [0.119, 4.393, 5.578], [10.071, 3.192, 6.572], [0.208, 2.068, 13.805], [9.642, 1.796, 5.86], [0.574, 0.648, 8.36], [2.98, 8.718, 11.895], [1.588, 2.089, 12.919], [5.862, 4.387, 12.522], [8.234, 5.179, 7.474], [8.184, 9.683, 11.638], [5.866, 0.78, 7.363], [6.212, 6.672, 22.946], [4.328, 9.1, 14.77], [4.463, 7.786, 22.655], [6.014, 7.638, 19.026], [6.21, 5.299, 24.418], [4.433, 5.016, 20.347], [0.964, 4.008, 24.046], [6.183, 1.142, 20.803], [2.714, 5.3, 24.417], [7.278, 4.256, 18.462], [7.963, 9.259, 24.042], [2.737, 2.447, 19.213], [0.966, 10.514, 22.46], [4.48, 1.154, 18.852], [7.905, 5.171, 20.343], [9.533, 3.912, 20.167], [2.712, 6.672, 22.944], [2.712, 10.549, 24.418], [9.713, 1.426, 22.942], [9.713, 5.302, 24.419], [2.713, 2.858, 24.473], [6.213, 8.108, 24.471], [0.988, 10.258, 20.357], [0.964, 5.263, 22.463], [9.843, 7.707, 19.155], [9.676, 9.143, 20.593], [7.943, 6.756, 19.083], [2.281, 10.181, 14.986], [6.902, 8.359, 17.196], [7.961, 5.264, 22.464], [7.963, 4.008, 24.046], [8.458, 9.378, 18.44], [9.713, 2.86, 24.47], [2.712, 8.108, 24.469], [4.463, 2.537, 22.656], [9.713, 8.111, 24.47], [1.079, 3.602, 18.737], [1.029, 8.875, 18.823], [9.76, 6.373, 20.808], [7.961, 10.513, 22.458], [6.801, 2.769, 16.961], [9.807, 1.189, 20.734], [7.968, 1.514, 19.017], [2.736, 9.123, 20.668], [7.962, 7.788, 22.655], [2.676, 3.879, 20.66], [6.098, 6.434, 20.776], [6.071, 2.476, 19.145], [2.703, 6.404, 20.785], [6.223, 3.88, 20.628], [9.927, 2.332, 18.885], [6.212, 1.423, 22.946], [2.756, 1.152, 20.809], [9.115, 7.904, 16.988], [9.712, 10.552, 24.412], [0.964, 9.259, 24.042], [4.462, 10.51, 22.461], [0.964, 2.54, 22.656], [8.014, 10.454, 20.324], [0.909, 4.979, 20.288], [4.464, 5.261, 22.461], [6.214, 2.858, 24.472], [6.213, 10.55, 24.417], [4.463, 9.256, 24.045], [0.953, 6.384, 18.842], [7.962, 2.539, 22.655], [2.712, 1.423, 22.947], [2.696, 7.705, 19.213], [0.962, 7.788, 22.654], [4.488, 10.265, 20.312], [9.712, 6.674, 22.947], [4.464, 4.007, 24.044], [7.709, 3.492, 17.466], [4.659, 5.462, 15.483], [3.675, 2.075, 15.942], [1.662, 6.693, 16.241], [4.344, 8.877, 18.765], [8.452, 7.602, 14.069], [-0.301, 1.381, 15.731], [0.314, 2.553, 15.396], [8.428, 6.569, 14.603], [6.354, 9.182, 20.279], [2.876, 2.213, 16.78], [4.388, 3.647, 18.815], [3.307, 9.64, 14.878], [8.136, 8.559, 17.45], [9.904, 0.994, 16.819], [8.956, 3.42, 17.264], [8.399, 5.515, 15.086], [4.409, 6.378, 18.801], [0.907, 6.014, 15.703], [3.795, 4.771, 15.838], [1.092, 1.112, 18.861], [5.496, 6.169, 15.101], [1.849, 6.764, 10.467], [4.423, 1.918, 15.078]]}, "run_times": ["melt and quench of 2 cells with the learned potential PET-MAD, 64 runs (168 atoms): 2,936 to 5,599 s each on 4 vCPUs (AMD EPYC).", "r²SCAN relaxation, 125 runs (168 atoms): 223 to 1,000 s each on 16 vCPUs (AMD EPYC, Intel Xeon).", "HSE06 single point, 3 runs (168 atoms): 396 to 629 s each on 16 vCPUs (AMD EPYC).", "r²SCAN relaxation (168 atoms): 431 s on 16 vCPUs (AMD EPYC)."]}